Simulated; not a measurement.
{"reaction": "[SbOF(OH)₄]²⁻ + 2 H⁺ + 2 e⁻ ⇌ [SbF(OH)₄]²⁻ + H₂O", "what": "Reduction of Sb(V) with 1 × fluoride, at a net charge of −2, to Sb(III), with a proton for each electron", "ligand": {"name": "fluoride", "as_a_neutral_molecule": "HF", "SMILES_without_its_movable_protons,_and_with_its_donors_numbered": "[F-:1]"}, "about": "An equilibrium in water at 25 °C and infinite dilution, of the sort that decides what wet etches, cleans and polishes dissolve and keep in solution. A complex here has one central atom, and is given in its lowest form found, with whatever number of bound waters that has. Ions and ligands are crossed to fill series, so many of these species would really precipitate, polymerise or react further, or form too slowly to be seen, and none of that is considered.", "series": ["Reduction of M(V) with 1 × fluoride, at a net charge of −2, to M(III), with a proton for each electron", "Reduction of Sb(V) with 1 × L, at a net charge of −2, to Sb(III), with a proton for each electron", "Reduction of Sb(V) with n × fluoride, at a net charge of −2, to Sb(III), with a proton for each electron", "Reduction of Sb(V) with 1 × fluoride, at a net charge of q, to Sb(III), with a proton for each electron"], "method": {"solvent": "There are two models of the water, both inside a continuum. The fuller one gives each solute 12 explicit outer waters, beyond any that are bound to its centre. The other has no outer waters. The continuum has no hydrogen bonds, and hydrates small or highly charged ions too weakly, so without outer waters a reaction that neutralises charge is often too favourable by many powers of ten.", "structures": "The learned potential OrbMol-v2, with a cheap continuum and corrections from DFT, searched the number of bound waters, the donors, the protons' places, the shape and the conformation. The lowest forms were then relaxed in B3LYP-D4 by PySCF, in C-PCM water with SMD's radii, with def2-SVP on H to F, def2-TZVP on heavier atoms (less the main groups' f functions), and diffuse functions on N, chalcogens and halogens. They were ranked by their free energy in ωB97M-V, the main method, less 8 kJ/mol for each bound water, which is our estimate of its gain from outer waters. The lowest was given outer waters, as were any close second and any likely form with one or two more bound waters, which may last only among outer ones. The lowest of those was then taken, by that method and the potential's vibrations, or by DFT's own where those were in doubt. It's used in every method. The model with no outer waters uses the form from which that cluster was begun, which needn't be its own lowest. Except under its clusters, a species is described below as it is with no outer waters.", "outer_waters": "The learned potential searched about 250 arrangements of the outer waters on that form, and B3LYP-D4 relaxed the whole of the likeliest cluster in which the solute keeps its protons and ligands. Its vibrations are from one-sided differences of DFT's forces, less the potential's estimate of their anharmonic error. A solute X has the chemical potential of X(H₂O)₁₂, less that of (H₂O)₁₂ at a twelfth of the liquid's concentration. One minimum so stands for the liquid's many arrangements. Bound waters may come off as it relaxes, which leaves more than 12 outer ones, and those further ones are subtracted at water's own chemical potential. The solute's conformation isn't searched again among the waters, so it may keep an inner hydrogen bond that they would really open. A free ligand, or an ion with only water's ligands, usually has the mean of two or three independent searches. Any CCSD(T) value with outer waters is ωB97M-V's, plus what CCSD(T) changes in the reaction without them, in which each proton is for this counted as H₃O⁺ less H₂O. There is none if a species has another form among the waters.", "free_energies": "All methods share the terms for nuclear motion: a rigid rotor with B3LYP-D4's unscaled harmonic vibrations, from differences of its forces, with Grimme's free-rotor entropy for modes under about 100 cm⁻¹. Small imaginary wavenumbers, which waters' nearly free turns often give, count as real. The terms include the spin's multiplicity and the symmetry number, which for a complex and its clusters is that of its donors on the nearest ideal polyhedron, halved if it's chiral and its ligand isn't. A linear complex has the whole molecule's, if that is larger. Other forms, conformers and orbital degeneracy aren't counted. Solutes are at 1 mol/L, and water is the pure liquid.", "energies": "Final energies are single points by PySCF, in the def2-TZVPD basis with density fitting, in SMD's continuum of water at 25 °C, with SMD18's radii for Br and I and at least 2 Å for each metal. Elements past Kr have def2's scalar-relativistic core potentials, and there is no other relativity, no spin–orbit coupling and no counterpoise correction. The second continuum is C-PCM, with 1.2 times the van der Waals radii (1.32 Å for H, and at least 2.4 Å for metals) and no surface tensions. The values in a vacuum are on the same structures. There most ions with two or more negative charges don't bind their last electrons, which only the basis holds in. CCSD(T) is a composite estimate of its basis limit in a vacuum, with ωB97M-V's solvation energy added: Hartree–Fock in quadruple zeta, MP2's correlation extrapolated from triple and quadruple zeta (both by PySCF), and Psi4's DLPNO-CCSD(T) less its local MP2 in triple zeta, with its normal cut-offs, but for a tight one on pairs and looser ones on triples. The bases are jun-cc-pV(n+d)Z for H, B to F and Al to Cl, cc-pwCVnZ for the d block, and aug-cc-pwCVnZ less its highest diffuse shell for the heavier p block, with core potentials from Cu on. The d block's outer cores and the heavier p block's d shells are correlated, and other cores are frozen. On 14 small reactions of ours, the local approximation was 0.014 eV (0.6% of their mean size) from canonical CCSD(T) on average, and at most 0.04 eV (3%), and bound every complex a little too weakly.", "water": "With outer waters, a water molecule's chemical potential is the step from (H₂O)₁₂ to (H₂O)₁₃, by the means of about 16 searches of each. Without them, it's that of one molecule in the continuum, at 55.34 mol/L.", "electrons": "The electron is at the standard hydrogen electrode, with H₂ gas at 1 bar calculated in the same method.", "properties": "Charges, spins and Wiberg's bond orders are of ωB97M-V's orbitals in SMD, in intrinsic atomic orbitals that are built on the free atoms' Hartree–Fock orbitals. The frontier levels are that calculation's too, where the lowest empty one is often a diffuse state, and the dipole is about the centre of mass.", "tests": "Of 464 species that were searched again with twice the starts, 13 came out over 14 kJ/mol lower with outer waters, which is 2.5 powers of ten in a constant, and 13 as much higher. The largest fall was 25 kJ/mol. Of 925 searches of outer waters on ions that had several, 1 ended over 25 kJ/mol above their middle one, or the lower of two. Such a stray is left out, but wouldn't be noticed in a complex with a ligand, which nearly always has only one. In 189 reactions with no outer waters, ωB97M-V/def2-QZVPPD was 2.9 kJ/mol from the main method on average (4.2% of their free energies' mean size). In 189 reactions with no outer waters, ωB97M-V by Psi4 was 0.9 kJ/mol from the main method on average (1.3% of their free energies' mean size).", "runs": "The runs below include those on rival forms, whose warnings needn't apply to the forms that are used."}, "no_value_with_outer_waters": "No cluster of [SbF(OH)₄]²⁻ lasted in DFT: in 5 attempts, a ligand came off the centre.", "results": [{"model": "with no outer waters", "equation": "[SbOF(OH)₄]²⁻ + 2 H⁺ + 2 e⁻ ⇌ [SbF(OH)₄]²⁻ + H₂O", "known_error": "Against 76 potentials that were measured, or follow from measured constants, ωB97M-V's values with no outer waters were 0.47 V off on average (83% of their mean size), with a mean error of +0.43. The other methods' average misses were: PBE0-D3(BJ) 0.36, r²SCAN-D4 0.27, LC-ωPBE-D3(BJ) 0.44, CCSD(T) 0.29 (on 12). Between like-charged cases that differ only in the ion or the ligand, the 104 changes were off by 29% of their measured mean size, and 99% of the 83 of 0.2 V or more had the right sign. Within one oxidation state, the 46 changes were off by 18% of their measured mean size, and 100% of the 35 of 0.2 V or more had the right sign. The check of ωB97M-V, whose marks were 0.3 V, 50% and 85%, was missed. For the 2 with this case's charges, the mean error was −0.19. For the 2 with this ion, the mean error was +0.18. Too few have this ligand to give an error for those.", "standard potential against the hydrogen electrode, in V": {"ωB97M-V": 0.34, "PBE0-D3(BJ)": 0.37, "r²SCAN-D4": 0.24, "LC-ωPBE-D3(BJ)": 0.25, "CCSD(T)": 0.23}, "agreement": "The 5 methods agree in sign, and span 0.14, or 41% of ωB97M-V's value. They share the structures and the model of the water, whose errors aren't in that spread.", "in_another_continuum": {"ωB97M-V in C-PCM": 0.39}}], "change_per_unit_of_pH_V": -0.059, "free_energy's_parts_kJ_per_mol, with H₂ as the reductant": {"ωB97M-V energy in a vacuum": -92.4, "ωB97M-V SMD solvation": 15.0, "B3LYP-D4 nuclear motion, with spin and symmetry": 11.8, "total with no outer waters": -65.6}, "species": [{"species": "[SbOF(OH)₄]²⁻", "spin": "singlet", "coordination_number": 6, "shape": "octahedral", "opposite_each_other": ["F and OH", "O and OH", "OH and OH"], "bonds_to_the_centre": [{"donor": "F", "B3LYP-D4_lengths_Å": [2.052], "ωB97M-V_bond_orders": [0.38]}, {"donor": "O", "B3LYP-D4_lengths_Å": [1.908], "ωB97M-V_bond_orders": [0.9]}, {"donor": "OH", "B3LYP-D4_lengths_Å": [2.026, 2.043, 2.05, 2.051], "ωB97M-V_bond_orders": [0.55, 0.53, 0.51, 0.52]}], "ωB97M-V_charges_e": {"Sb": 2.36, "F": -0.71, "OH, on average": -0.59, "O": -1.27}, "most_positive_proton": {"on": "O", "ωB97M-V_charge_e": 0.388, "B3LYP-D4_bond_length_Å": 0.97}, "ωB97M-V_levels_eV": {"highest filled": -9.43, "lowest empty": 0.558}, "ωB97M-V_dipole_D": 2.67, "ωB97M-V_SMD_solvation_energy_kJ_per_mol": -937.2, "CCSD_T1_diagnostic": 0.0166, "B3LYP-D4_zero_point_energy_kJ_per_mol": 147.1, "symmetry_number": 1, "searched": {"relaxations by the learned potential": 132, "constitutions ranked by DFT": 4, "forms that DFT began to relax": 7}, "B3LYP-D4_harmonic_wavenumbers_cm⁻¹": "140 160 167 176 200 210 234 240 244 256 257 272 282 406 461 482 503 538 679 862 873 893 921 3778 3779 3784 3792", "B3LYP-D4_atoms_Å": "Sb 0.000 0.000 0.000; F 1.526 0.904 -1.033; O -1.445 -0.724 1.261; O -1.178 1.572 -0.557; O -0.425 -1.138 -1.472; O 1.424 -1.215 0.839; O 0.469 1.266 1.510; H -1.920 -1.428 0.791; H -1.626 1.325 -1.382; H 1.508 -2.005 0.283; H 1.144 0.849 2.068", "its_clusters_with_outer_waters": [{"hydrogen_bonds_given_to_the_outer_waters": 4, "hydrogen_bonds_taken_from_them": 9, "ωB97M-V_charge_on_them_e": -0.64, "B3LYP-D4_bonds_to_the_centre_Å": {"F": [2.045], "O": [1.934], "OH": [2.014, 2.017, 2.029, 2.045]}, "ωB97M-V_chemical_potential_less_that_with_no_outer_waters_kJ_per_mol": -39.3}], "the_first_cluster's_B3LYP-D4_atoms_Å": "Sb 0.000 0.000 0.000; F 1.432 1.026 -1.038; O -1.427 -0.894 1.132; O -1.375 1.050 -1.036; O 0.163 -1.474 -1.241; O 1.504 -0.665 1.216; O -0.081 1.564 1.265; H -1.895 -1.558 0.594; H -1.728 0.538 -1.799; H 1.902 -1.471 0.822; H 0.809 1.786 1.591; O -2.226 -2.534 -1.337; H -1.263 -2.221 -1.329; H -2.198 -3.479 -1.547; O 0.887 -0.931 3.887; H 1.095 -0.880 2.920; H -0.091 -0.804 3.932; O 0.259 -0.830 -3.774; H 0.283 -1.085 -2.793; H 0.478 -1.640 -4.255; O 0.105 3.210 5.210; H -0.230 3.100 6.113; H 0.818 2.529 5.117; O -1.856 -0.512 3.769; H -1.893 0.473 3.767; H -1.783 -0.723 2.805; O -0.657 3.657 -1.437; H 0.147 3.754 -0.903; H -0.914 2.708 -1.314; O 2.979 1.498 2.122; H 2.575 0.665 1.783; H 2.733 1.521 3.073; O 2.027 1.323 4.753; H 2.658 1.120 5.461; H 1.597 0.452 4.510; O -2.444 -0.452 -3.220; H -1.541 -0.571 -3.595; H -2.551 -1.244 -2.648; O -1.736 2.238 3.346; H -1.171 2.019 2.566; H -1.111 2.613 4.008; O 2.174 -2.940 -0.427; H 1.373 -2.449 -0.801; H 1.814 -3.750 -0.037; O 2.570 3.278 -0.005; H 2.763 2.823 0.843; H 2.136 2.562 -0.513"}, {"species": "[SbF(OH)₄]²⁻", "spin": "singlet", "coordination_number": 5, "shape": "distorted square pyramidal", "opposite_each_other": ["F and OH", "OH and OH"], "bonds_to_the_centre": [{"donor": "F", "B3LYP-D4_lengths_Å": [2.347], "ωB97M-V_bond_orders": [0.25]}, {"donor": "OH", "B3LYP-D4_lengths_Å": [2.066, 2.134, 2.207, 2.23], "ωB97M-V_bond_orders": [0.59, 0.52, 0.47, 0.45]}], "ωB97M-V_charges_e": {"Sb": 1.5, "F": -0.81, "OH, on average": -0.67}, "most_positive_proton": {"on": "O", "ωB97M-V_charge_e": 0.372, "B3LYP-D4_bond_length_Å": 0.972}, "ωB97M-V_levels_eV": {"highest filled": -8.104, "lowest empty": 1.141}, "ωB97M-V_dipole_D": 2.58, "ωB97M-V_SMD_solvation_energy_kJ_per_mol": -891.3, "CCSD_T1_diagnostic": 0.0174, "B3LYP-D4_zero_point_energy_kJ_per_mol": 130.0, "symmetry_number": 1, "searched": {"relaxations by the learned potential": 264, "constitutions ranked by DFT": 8, "forms that DFT began to relax": 11}, "other_forms": [{"form": "[SbOF(OH)₂]²⁻", "spin": "singlet", "shape": "seesaw", "donors": {"F": 1, "O": 1, "OH": 2}, "free_energy_above_it_with_no_outer_waters_kJ_per_mol": {"ωB97M-V": 1.2, "PBE0-D3(BJ)": -0.5, "r²SCAN-D4": 3.6, "LC-ωPBE-D3(BJ)": -3.8}}], "B3LYP-D4_harmonic_wavenumbers_cm⁻¹": "85 94 130 157 165 176 189 206 216 228 258 267 341 356 399 484 622 650 750 876 3746 3780 3781 3783", "B3LYP-D4_atoms_Å": "Sb 0.000 0.000 0.000; F 2.186 0.277 0.809; O -2.087 -0.445 0.006; O -0.127 -0.365 2.029; O -0.554 2.078 0.588; O 0.261 -2.186 -0.150; H -2.566 0.390 0.120; H 0.789 -0.251 2.334; H -0.825 2.100 1.519; H -0.008 -2.620 0.675"}], "run_times": ["a search by a learned potential (OrbMol-v2, with a cheap continuum), with single points and forces by B3LYP-D4 in C-PCM water in PySCF, 2 runs (10 to 11 atoms): 89 to 143 s each on 8 vCPUs (AMD EPYC).", "relaxation of the likeliest forms by B3LYP-D4 in C-PCM water, in PySCF (11 atoms): 149 s on 8 vCPUs (AMD EPYC).", "a search by a learned potential (OrbMol-v2, with a cheap continuum), with single points by B3LYP-D4 in C-PCM water in PySCF, 2 runs (3 to 10 atoms): 18 to 39 s each on 8 vCPUs (AMD EPYC, Intel Xeon).", "relaxation of the likeliest forms by B3LYP-D4 in C-PCM water, in PySCF, 3 runs (3 to 10 atoms): 17 to 131 s each on 4 vCPUs (AMD EPYC).", "vibrations by B3LYP-D4 in C-PCM water, in PySCF, 5 runs (2 to 11 atoms): 5 to 338 s each on 4 vCPUs (AMD EPYC).", "def2-TZVPD single points in PySCF, in four functionals in SMD water, and in ωB97M-V also in C-PCM and a vacuum, 9 runs (2 to 11 atoms): 5 to 224 s each on 4 vCPUs (AMD EPYC, Intel Xeon).", "a search of outer waters by a learned potential (OrbMol-v2, with a cheap continuum), 2 runs (46 to 47 atoms): 566 to 708 s each on 32 vCPUs (AMD EPYC, Intel Xeon).", "relaxation with outer waters by B3LYP-D4 in C-PCM water, in PySCF, 2 runs (46 to 47 atoms): 782 to 1,122 s each on 16 vCPUs (AMD EPYC).", "vibrations with outer waters by B3LYP-D4 in C-PCM water, in PySCF, 2 runs (47 atoms): 1,211 to 1,862 s each on 32 vCPUs (AMD EPYC, Intel Xeon).", "def2-TZVPD single points in PySCF, in three functionals in SMD water (47 atoms): 833 s on 16 vCPUs (AMD EPYC).", "relaxation by B3LYP-D4 in C-PCM water, in PySCF (2 atoms): 17 s on 4 vCPUs (AMD EPYC)."]}